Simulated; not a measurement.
{"formula": "Sc2MgNbC", "space_group": "P4/mmm", "property": "Bader charges", "method": {"name": "r²SCAN, with Bader's analysis of the density", "program": "our DFT code", "known_error": "In our tests on over 100 crystals, our DFT code's and VASP's mean charges of an element differed by 0.01 e in the median, and by about 0.3 e at most, in perchlorates, where our DFT code's match a calculation with all the electrons."}, "notes": ["A Bader charge is not an oxidation state: in a salt it's usually smaller, and in an alloy it also counts how the atoms share the space.", "Our own script averages the atoms' charges, and gives any maximum of the density on a bond between two like atoms of a non-metal or metalloid to those atoms.", "Electrons between the atoms, as in an electride, count as an atom's unless the density has a maximum there."], "structure": {"cell": {"a": 4.539, "c": 4.403}, "sites": [["Sc", "2e", 0, 0.5, 0.5], ["Mg", "1a", 0, 0, 0], ["Nb", "1c", 0.5, 0.5, 0], ["C", "1d", 0.5, 0.5, 0.5]], "relaxed_in": "r²SCAN", "starting_structure": "a calculated one from the Alexandria database"}, "values": {"mean_charges_e": {"Sc": 1.39, "Mg": 0.59, "Nb": -1.03, "C": -2.33}, "mean_basin_volumes_Å3": {"Sc": 12.9, "Mg": 14.2, "Nb": 34.3, "C": 16.5}}, "ground_state": {"method": "r²SCAN", "program": "our DFT code", "energy_above_hull_meV_per_atom": 93, "magnetic_order": "none"}, "run_times": {"this_property": ["Our DFT code, r²SCAN single point with Bader charges (5 atoms, 972 k-points): 23 s on 4 vCPUs (Intel Xeon)."]}}